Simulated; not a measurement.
{"formula": "BaHfS3", "space_group": "C2/m", "property": "electric field gradients and quadrupole couplings", "method": {"name": "r²SCAN+rVV10", "program": "dft", "known_error": "In our tests on 74 crystals, 83 quadrupole couplings of various elements lay typically 10% from the measured ones, and within 25% four times in five, though small ones can be far off."}, "notes": ["The gradients are for atoms at rest. Vzz is the tensor's principal value of largest size. A coupling is the size of eQVzz/h, for the isotope's tabulated quadrupole moment Q (Stone, IAEA, INDC(NDS)-0833, 2021). A site's number counts its element's sites in the structure's order.", "Spin–orbit coupling is left out, which can move the gradients at and beside Hf. In our tests it moved some heavy elements' by next to nothing, and Bi's in Bi₂Se₃ by over half."], "caution": "The crystal's structure or ground state is in some doubt; see the notes after the results.", "structure": {"cell": {"a": 11.922, "b": 6.859, "c": 6.261, "beta": 100.09}, "sites": [["Ba", "4i", 0.3351, 0, 0.2646], ["Hf", "2a", 0, 0, 0], ["Hf", "2c", 0, 0, 0.5], ["S", "4i", 0.1699, 0, 0.8082], ["S", "8j", 0.0859, 0.2513, 0.2802]], "relaxed_in": "r²SCAN+rVV10", "starting_structure": "a calculated one from the Alexandria database"}, "values": {"sites": {"Ba": {"Vzz_1e21_V_per_m2": 5.24, "asymmetry": 0.58, "isotope": "137Ba", "quadrupole_coupling_size_MHz": 29.9, "highest_NQR_line_MHz": 15.7}, "Hf1": {"Vzz_1e21_V_per_m2": -15.1, "asymmetry": 0.49, "isotope": "177Hf", "quadrupole_coupling_size_MHz": 1232, "highest_NQR_line_MHz": 257}, "Hf2": {"Vzz_1e21_V_per_m2": -14.6, "asymmetry": 0.46, "isotope": "177Hf", "quadrupole_coupling_size_MHz": 1186, "highest_NQR_line_MHz": 249}, "S1": {"Vzz_1e21_V_per_m2": 1.14, "asymmetry": 0.31, "Vzz_axis": "at 72° to its shortest bond (to Hf)", "isotope": "33S", "quadrupole_coupling_size_MHz": 1.91, "highest_NQR_line_MHz": 0.971}, "S2": {"Vzz_1e21_V_per_m2": 1.65, "asymmetry": 0.67, "Vzz_axis": "at 67° to its shortest bond (to Hf)", "isotope": "33S", "quadrupole_coupling_size_MHz": 2.76, "highest_NQR_line_MHz": 1.48}}}, "ground_state": {"method": "r²SCAN+rVV10", "program": "dft", "energy_above_hull_meV_per_atom": 51, "magnetic_order": "none"}, "notes_on_the_results": {"notes": ["By Löwdin's projections, S1's p orbital along the axis of Vzz holds 1.56 electrons, and the two across it 1.58 each on average; S2's p orbital along the axis of Vzz holds 1.55 electrons, and the two across it 1.58 each on average. These counts move charge from anions to cations, so they compare only between sites with like neighbours, and to about 0.03 electron. In our tests an imbalance of under 0.2 electron followed the gradient poorly.", "The remaining notes are on the crystal's structure and ground state.", "The crystal lies 51 meV per atom above another structure of this formula, one from the Materials Project in space group Pnma.", "At its size, the gap in r²SCAN+rVV10 is typically 20 to 40% too narrow, by our tests, and can be under half the real one."]}, "run_times": {"this_property": ["r²SCAN+rVV10 single point with electric field gradients (10 atoms, 180 k-points): 7 s on 16 vCPUs (AMD EPYC).", "r²SCAN+rVV10 single point (10 atoms, 180 k-points): 9 s on 16 vCPUs (AMD EPYC).", "Together these used 4.3 vCPU-minutes."]}}